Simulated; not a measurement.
{"material": "amorphous Ti₇₁Pb₂₀Nb₉ oxide", "nominal_atomic_percent": {"Nb": 3.16, "O": 64.85, "Pb": 7.03, "Ti": 24.96}, "how_its_cells_were_made": "The learned potential PET-MAD-S 1.6 cooled 6 melts of about 100 atoms (starting temperature 2900 to 3400 K) at 64 to 75 K/ps, with its pressure corrected to DFT's, to 45% of their starting temperature, and then to 300 K in a few ps. VASP, in r²SCAN+rVV10 without spin, then relaxed each glass's atoms and volume at 0 K. Springs kept the hot anions from pairing. So fast a quench leaves more disorder than a real glass has, and the composition may really crystallise or unmix.", "cell": "Number 5 of 6. One cell's values scatter about the glass's.", "atoms_in_the_cell": {"Nb": 4, "O": 65, "Pb": 7, "Ti": 24}, "structure": {"method": "A learned potential's quench, last relaxed in r²SCAN+rVV10 by our DFT code.", "cubic_cell_side_angstrom": 10.873, "positions_angstrom": {"Nb": [[5.74, 3.21, 6.16], [6.2, 9.18, 6.02], [2.83, 4.55, 6.15], [9.94, 1.41, 1.15]], "O": [[6.95, 8.38, 1.74], [0.47, 9.43, 9.83], [0.15, 1.4, 10.44], [6.0, 6.18, 3.07], [0.6, 1.8, 7.61], [7.78, 5.45, 0.8], [6.24, 10.43, 10.6], [2.87, 10.17, 0.88], [3.34, 6.98, 3.07], [1.38, 1.88, 2.95], [8.48, 3.4, 9.62], [10.8, 6.88, 6.86], [5.13, 7.62, 5.09], [4.15, 9.51, 3.33], [6.83, 4.8, 6.14], [10.79, 0.01, 2.0], [0.05, 4.52, 9.75], [3.93, 2.69, 5.7], [2.34, 0.24, 9.26], [8.25, 9.87, 5.79], [3.57, 6.53, 6.83], [2.86, 3.98, 3.18], [4.59, 4.4, 7.35], [8.68, 5.95, 8.58], [8.8, 2.03, 6.04], [7.02, 2.93, 1.3], [4.92, 4.55, 1.59], [6.41, 0.32, 2.39], [9.47, 8.64, 0.79], [1.49, 9.2, 3.24], [5.68, 6.73, 8.24], [1.58, 3.14, 5.48], [6.54, 9.24, 4.04], [1.68, 4.79, 7.73], [7.1, 7.64, 10.16], [5.52, 0.08, 5.55], [9.18, 8.48, 8.35], [8.92, 7.24, 3.14], [2.9, 3.67, 10.13], [10.12, 3.57, 4.58], [1.77, 7.91, 0.65], [7.94, 4.37, 3.49], [7.19, 7.35, 6.43], [10.81, 10.06, 7.4], [10.78, 0.71, 4.98], [10.11, 6.23, 0.7], [4.6, 9.01, 7.1], [2.2, 8.45, 8.23], [10.03, 3.41, 1.24], [6.64, 2.38, 7.64], [9.03, 0.84, 8.46], [5.1, 1.85, 10.69], [9.86, 3.86, 7.29], [3.24, 6.28, 9.61], [0.35, 6.88, 9.31], [8.9, 1.58, 2.98], [6.52, 2.49, 4.62], [4.55, 5.0, 4.96], [1.89, 5.72, 5.08], [4.26, 8.9, 9.75], [4.6, 8.1, 1.32], [8.41, 0.78, 0.42], [4.26, 1.6, 3.03], [2.56, 0.43, 4.64], [6.97, 9.55, 7.9]], "Pb": [[5.05, 0.13, 8.59], [5.2, 4.13, 10.01], [8.65, 9.88, 3.37], [2.73, 8.14, 5.35], [2.93, 1.77, 0.73], [0.67, 4.74, 3.23], [8.75, 5.98, 5.07]], "Ti": [[8.51, 2.54, 7.98], [0.99, 0.18, 3.65], [5.51, 7.95, 3.03], [0.04, 7.82, 0.06], [2.86, 2.15, 4.12], [3.91, 7.5, 8.41], [5.51, 6.17, 6.39], [10.38, 5.45, 8.05], [8.5, 7.22, 1.43], [6.79, 4.54, 2.05], [2.4, 9.48, 10.1], [1.93, 4.99, 9.53], [6.58, 1.18, 0.8], [5.15, 0.14, 3.73], [2.78, 8.7, 2.08], [4.13, 5.31, 3.12], [0.49, 0.54, 8.83], [9.38, 4.49, 10.84], [5.9, 8.73, 0.15], [8.41, 2.7, 4.24], [7.59, 7.42, 8.42], [10.77, 2.33, 5.94], [8.81, 10.11, 7.47], [0.33, 8.3, 7.99]]}}, "density": {"method": "The volume that VASP's r²SCAN+rVV10 gave after the learned potential's quench.", "known_error": "It was 4% from the measured density (root mean square) in 45 oxide glasses and dense films.", "g_per_cm3": 5.18}, "thermal_conductivity": {"method": "Calculated by the harmonic theory of Allen and Feldman, in r²SCAN+rVV10 without spin, by our plane-wave PAW DFT code. That relaxed the cell's atoms again at its volume, to 0.003 eV/Å, and found its force constants by perturbation theory, at 500 eV and Γ. They were interpolated to 4×4×4 wavevectors, with the long-ranged forces of the Born charges. A mode's diffusivity sums its couplings to the others by the heat flux, and we gave that sum's delta function a Gaussian's standard deviation of 1.1 meV, which is four spacings of the lower half of the modes. The modes have Bose–Einstein statistics, and the structure is frozen at every temperature. Anharmonicity, the long free paths of sound waves, any electrons' heat and a film's interfaces are left out.", "known_error": "It usually reads low, and it failed its check on films. For about 55 bulk oxide glasses at room temperature, it gave a median 0.8 of the measured value, and 0.65 to 1.1 for eight in ten. About a quarter of those were measured as diffusivities, which we multiplied by our own heat capacities. For 19 oxide and nitride films the median was 0.8 too, but that range was 0.5 to 1.6, and it predicted the changes between one laboratory's films no better than assuming none. In–Zn and In–Ga–Zn oxides read 0.45 to 0.75, and no oxide of Hf or Zr could be checked. Other temperatures are nearly unchecked, and the cold values can be much lower still, as Si₃N₄'s was at 100 K.", "at_300_k_w_per_m_k": 0.824, "along_x_y_and_z_at_300_k_w_per_m_k": [0.853, 0.853, 0.767], "by_temperature_w_per_m_k": {"100 K": 0.374, "150 K": 0.544, "200 K": 0.669, "250 K": 0.76, "300 K": 0.824, "400 K": 0.905, "500 K": 0.951, "600 K": 0.978}}, "dielectric_response": {"method": "Perturbation theory in r²SCAN+rVV10 by our DFT code, on a shifted 2×2×2 mesh, with the ions' part from the harmonic modes at Γ. One soft mode can dominate that part in a cell.", "known_error": "These weren't themselves checked against measurements. In 356 oxide cells both constants were a median 2% above those of a method in VASP, whose static constant erred by about 25% against measured oxides. That one was 1.6 to 1.8 times too high for five of nine films with much La or Zr, and only 0.4 to 0.6 of the four highest measured constants, those of Nb₂O₅, SrTa₂O₆, LaLuO₃ and a bismuth borate.", "electronic_dielectric_constant": 5.32, "static_dielectric_constant": 31.9, "mean_born_charges_e": {"Nb": 6.05, "O": -2.63, "Pb": 3.42, "Ti": 5.12}}, "run_times": ["r²SCAN+rVV10 relaxation, perturbation theory with a field and Allen–Feldman sums in our DFT code (100 atoms): 639 s on 16 vCPUs (AMD EPYC)."]}